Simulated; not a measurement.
{"formula": "InIrO4", "space_group": "P2/c", "property": "plasma frequency and Fermi velocity", "method": {"name": "r²SCAN", "program": "The DFT code and BoltzTraP2 26.3.1", "known_error": "In our tests on 28 metals, its plasma frequencies missed the measured ones by 13% in the median and were mostly too high, most of all in the magnets Fe and FeSn, at 1.7 and 2.6 times the measured."}, "notes": ["BoltzTraP2 interpolated the bands from 12416 irreducible k-points. The sums over the Fermi surface are at 300 K, without spin–orbit coupling. The plasma frequency is Drude's, unscreened. All electrons are taken to have one mean free path λ, which isn't calculated. Correlations that make electrons heavier are left out.", "These are the figures of the magnetic order that is given, and can change much with that order.", "The remaining notes are on the crystal's structure and ground state.", "Without a U, r²SCAN can turn an insulating oxide or halide with moments into a metal.", "The magnetic orders were compared without spin–orbit coupling, which is strong on Ir, and can change which is lowest.", "r²SCAN can give a metal moments that are too large, or that the real one lacks, and can choose the wrong order."], "caution": "Some of these results are doubtful; see the notes after them.", "structure": {"cell": {"a": 4.616, "b": 5.768, "c": 5.313, "beta": 92.75}, "sites": [["In", "2e", 0, 0.1615, 0.25], ["Ir", "2f", 0.5, 0.6448, 0.25], ["O", "4g", 0.2467, 0.1269, 0.596], ["O", "4g", 0.2839, 0.3967, 0.0607]], "relaxed_in": "r²SCAN", "starting_structure": "a calculated one from the Open Quantum Materials Database"}, "values": {"plasma_frequency_eV": 1.19, "rms_fermi_velocity_1e5_m_per_s": 1.27, "resistivity_times_mean_free_path_1e-16_ohm_m2": 50.4, "lowest_plasma_frequency_eV": 0.42, "highest_plasma_frequency_eV": 1.96, "resistivity_times_mean_free_path_along_best_axis_1e-16_ohm_m2": 18.9, "resistivity_times_mean_free_path_along_worst_axis_1e-16_ohm_m2": 348}, "ground_state": {"method": "r²SCAN", "program": "dft", "energy_above_hull_meV_per_atom": 81, "magnetic_order": "antiferromagnetic"}, "notes_on_the_results": {"notes": ["The plasma frequency is 1.96 eV normal to the ab plane, 0.50 along b and 0.42 along a, with a root mean square of 1.19. On their own k-mesh, these sums have 0.39 states per eV and atom at the Fermi level.", "The resistivity times λ is 18.9 × 10⁻¹⁶ Ω m² along c, 262 along b and 348 normal to the bc plane, with a harmonic mean of 50.4.", "Its free electrons move almost only along one direction. Such a metal often opens a gap by a Peierls distortion, which needs a larger cell or less symmetry than the relaxation allows.", "The remaining notes are on the crystal's structure and ground state.", "Another structure of this formula, one from OQMD in space group P2_1/c, lies 56 meV per atom below the crystal.", "By the formula's charges, its Ir has four 5d electrons, and in an octahedron spin–orbit coupling usually leaves such an ion with no moment (J = 0). So the real crystal may well have no moments on Ir, and no order of them. In our tests K₂OsBr₆ and Ba₂YIrO₆ kept their moments even with the coupling, though both are really non-magnetic (Warzanowski et al., doi:10.1103/PhysRevB.108.125120, 2023; and Hammerath et al., arXiv:1707.06027, 2017)."]}, "run_times": {"this_property": ["r²SCAN single point with band energies, 42 runs (24 atoms, 336 k-points, spin-polarised): from 41 s (bands at 88 k-points) to 2.5 min (bands at 564 k-points) on 16 vCPUs (AMD EPYC), summing to 70 min.", "BoltzTraP2, band interpolation and Boltzmann transport, 4 runs (24 atoms, 14 bands): from 4 s (88 irreducible k-points) to 12 s (1,568 irreducible k-points) on 4 vCPUs (Intel Xeon), summing to 27 s.", "BoltzTraP2, band interpolation and Boltzmann transport, 2 runs (24 atoms, 14 bands): 47 s (4,400 irreducible k-points) and 9.1 min (12,416 irreducible k-points) on 32 vCPUs.", "Together these used 24 vCPU-hours."]}}